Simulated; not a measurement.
{"formula": "Nb2CrFe", "space_group": "P4/mmm", "property": "magnetocrystalline anisotropy and orbital moments", "method": {"name": "r²SCAN with spin–orbit coupling, in the projected form, by second variation, summed by tetrahedra", "program": "dft", "known_error": "On 20 ferromagnetic metals in our tests, given their measured structures and orders, it had the measured easy direction for 16 and the anisotropy constant within a factor of two for 10, but another order can reverse its sign. r²SCAN has no unique form for spins that can tilt. On 60 random magnets with small cells, in the DFT code but with smearing, older PAW data and coarser k-meshes, the spin–orbit part in its multicollinear form, which we trust less, differed from the projected form's by a median of 21%, and had the other sign for 6. In the projected form, second variation came within 10% of self-consistent runs for 56 of the 58 of those that had both."}, "notes": ["The anisotropy field is 2K/M, the magnetic hardness is √(K/μ₀M²), and the bound on the energy product is for a coercivity as large as that field.", "The anisotropy is for 0 K, and includes the dipolar energy. We haven't tested the orbital moments against measurements.", "The remaining notes are on the crystal's structure and ground state.", "r²SCAN puts the magnetic metals Cr, Fe and Co too low in energy beside many of their compounds, so one that has been made can seem unstable, most of all where that element is among its competing phases.", "r²SCAN can give a metal moments that are too large, or that the real one lacks, and can choose the wrong order."], "values": {"anisotropy_constant_MJ_per_m3": 0.24, "anisotropy_energy_meV_per_magnetic_atom": 0.044, "easy_axis": "c", "direction_is_clear_of_the_k_point_error": true, "anisotropy_field_T": 2.5, "magnetic_hardness_parameter": 2.26, "bound_on_the_energy_product_kJ_per_m3": 12, "spin_magnetisation_T": 0.24, "orbital_moments_μB": {"spins along c": {"Nb": -0.009, "Cr": 0.008, "Fe": 0.044}, "spins along a": {"Nb": -0.014, "Cr": 0.006, "Fe": 0.043}}}, "structure": {"cell": {"a": 3.098, "c": 6.121}, "sites": [["Nb", "2g", 0, 0, 0.2488], ["Cr", "1c", 0.5, 0.5, 0], ["Fe", "1d", 0.5, 0.5, 0.5]], "relaxed_in": "r²SCAN", "starting_structure": "a calculated one from the Alexandria database"}, "ground_state": {"method": "r²SCAN", "program": "dft", "energy_above_hull_meV_per_atom": 113, "magnetic_order": "ferromagnetic"}, "notes_on_the_results": {"notes": ["Spin–orbit coupling is added to the collinear state by second variation. In r²SCAN the spin moments within atomic spheres are Nb −0.38, Cr 0.58, Fe 1.91 μB. The magnetic atoms are taken to be those of Cr and Fe.", "The easy axis is c. Spins at right angles to it, along a, cost 0.044 meV per magnetic atom more, so K = 0.243 MJ/m³, to within about 0.047 from the k-points and how they are summed.", "In meV per magnetic atom, the energy along a less that along c is made of +0.061 from spin–orbit coupling in second variation with smearing, −0.014 from removing the smearing and −0.003 from the dipolar fields between the atoms (without a sample's shape). Half the change in each element's spin–orbit energy is Nb +0.072, Cr −0.026, Fe +0.009. That splits what two elements cause together equally between them, and would add up to the first part if second order were exact.", "Orbital moments are means over a site's atoms, projected on orthogonalised (Löwdin) atomic orbitals, in second variation, and positive where parallel to the atom's spin.", "The dipolar part is summed over the spin density of the run without spin–orbit coupling. It leaves out each atom's field on itself, taking an atom to be all the points that lie nearest to it. With touching spheres as the atoms, it would be −0.002 meV per magnetic atom, in place of −0.003.", "In its projected form, r²SCAN sees the spin density only along the direction that is being tested, so a tilt of the spins away from that direction has no exchange field.", "The finest k-mesh has 6,912 points. The directions' energies are summed on it by tetrahedra, which have no smearing but converge more slowly with the k-mesh. The density, the spin and orbital moments and the elements' shares have a Gaussian smearing of 0.1 eV. The PAW data and the cutoff, of 561 eV, are the defaults of the DFT code."]}, "run_times": {"this_property": ["r²SCAN single point (4 atoms, 864 k-points, spin-polarised): 11 s on 4 vCPUs (Intel Xeon).", "NumPy and SciPy, dipolar sum over the spin density: 1 s on 4 vCPUs (Intel Xeon).", "r²SCAN single point with force-theorem magnetic anisotropy, continued from the converged state (4 atoms, 864 k-points, 6,912-point k-mesh for the non-self-consistent bands, spin-polarised): 69 s on 4 vCPUs (Intel Xeon).", "Together these used 5.4 vCPU-minutes."]}}